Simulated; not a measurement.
{"formula": "CaMg(CO3)2", "space_group": "R-3", "property": "band gap's change with temperature", "method": {"name": "the non-adiabatic theory of Allen, Heine and Cardona, with r²SCAN's electrons and harmonic phonons from displaced atoms in a supercell, and a learned potential's thermal expansion", "program": "VASP 6.6.1, with our DFT code for the Born charges, the electronic permittivity and the expansion's effect on the gap; UPET 0.3.1 for the learned potentials; phonopy 4.13.0 to test the phonons; and our own scripts for the force constants, the longest polar waves, Fröhlich's estimate and the expansion", "known_error": "In our tests on tetrahedral group IV, III–V and II–VI semiconductors, 12 slopes near 300 K were typically 12% off measurement, mostly too gentle, and 15 zero-point shifts 40% off (most against the values in Miglio et al., arXiv:2011.12765), mostly too large in size, but other crystals may err far more: in LiH the method missed nearly all of the gap's measured fall from 0 to 300 K."}, "notes": ["Each shift, and each change of the cell, is from the static crystal, whose atoms are at rest. A band edge's shift is positive upward in energy. The edges' wave vectors are the ground state's, and a real or warm crystal may order its valleys otherwise. Excitons, spin–orbit coupling and the phonons' anharmonicity are left out.", "The thermal expansion is by the quasi-harmonic approximation to first order, in the learned potential PET-OMAD, on a structure that the potential relaxed and DFT didn't. Its strains are put on the cell that is given, and DFT gives their effect on the gap.", "Such potentials' expansions are typically 10 to 20% off measurement, and sometimes far more, and they often err on which axis expands more.", "The phonons were calculated in one supercell, of 80 atoms and with one wave vector for its electrons, and interpolated to a mesh of 16×16×16, with a correction for longer polar waves.", "A broadening of the levels by 20 meV leaves the polar phonons' part of the slope unsure by about 20%, and usually too steep.", "Fröhlich's binding, αħω, is what the field of the polar phonons alone would give a carrier at its band edge, and is only for comparison. Its mass is the square of the mean of √m over directions and over the edge's bands, a polar phonon's energy from the edge.", "A band edge's k is in the reciprocal vectors of the cell that is given.", "The gap at 300 K is the ground state's gap plus the shift, so it has that gap's error.", "The remaining notes are on the crystal's structure and ground state.", "The gap in r²SCAN is typically 20 to 30% too narrow, by our tests."], "caution": "Some of these results are doubtful; see the notes after them.", "values": {"slope_at_300_K_meV_per_K": -1.3, "zero_point_shift_meV": -1139, "shift_at_300_K_meV": -1350, "change_from_0_to_300_K_meV": -211, "band_gap_at_300_K_in_r²SCAN_eV": 4.52, "by_vibrations_at_a_fixed_lattice": {"slope_at_300_K_meV_per_K": -1.23, "zero_point_shift_meV": -1125, "shift_at_300_K_meV": -1325}, "by_thermal_expansion": {"slope_at_300_K_meV_per_K": -0.06, "zero_point_shift_meV": -14, "shift_at_300_K_meV": -25}, "valence_edge_at_a_fixed_lattice": {"at": "a point near k = (0.47, 0.09, 0.11)", "slope_at_300_K_meV_per_K": 0.66, "zero_point_shift_meV": 628, "shift_at_300_K_meV": 738}, "conduction_edge_at_a_fixed_lattice": {"at": "a point near k = (0, 0, 1.18)", "slope_at_300_K_meV_per_K": -0.57, "zero_point_shift_meV": -497, "shift_at_300_K_meV": -587}, "frohlich_coupling": {"hole": 12, "electron": 5.3}, "frohlich_binding_meV": {"hole": 722, "electron": 326}, "frohlich_mass_m_e": {"hole": 9.4, "electron": 1.9}, "mean_electronic_permittivity": 2.7, "mean_static_permittivity": 7.4, "mean_polar_phonon_meV": 62, "mean_phonon_meV": 71, "rms_displacement_along_one_axis_pm": {"C": {"0 K": 5.1, "300 K": 7.9}, "O": {"0 K": 6.0, "300 K": 9.7}, "Mg": {"0 K": 5.1, "300 K": 8.1}, "Ca": {"0 K": 5.0, "300 K": 8.9}}, "volume_change_in_a_learned_potential_percent": {"0 K": 1.08, "300 K": 1.6}, "axes_change_at_300_K_in_a_learned_potential_percent": {"a": 0.28, "c": 1.03}}, "measured": ["Measured: static permittivity 6.8 (dolomite).", "Measured: static permittivity 6.8 (dolomite, at GHz frequency).", "Measured: static permittivity 6.8 (dolomite, mean value for natural mineral)."], "structure": {"cell": {"a": 4.81, "c": 15.937}, "sites": [["Ca", "3a", 0, 0, 0], ["Mg", "3b", 0, 0, 0.5], ["C", "6c", 0, 0, 0.2427], ["O", "18f", 0.0342, 0.2826, 0.2437]], "relaxed_in": "r²SCAN", "starting_structure": "a measured one from the Crystallography Open Database"}, "ground_state": {"method": "r²SCAN", "program": "our DFT code", "energy_above_hull_meV_per_atom": 0, "band_gap_eV": 5.87, "magnetic_order": "none"}, "notes_on_the_results": {"notes": ["A second learned potential, PET-MAD, gives its own expansion, likewise of a structure that it relaxed, which moves the gap by −12 meV at 0 K and −18 meV at 300 K, with a slope of −0.039 meV/K.", "Halving that mesh moves the shifts at 0 and 300 K by 10 and 10 meV, and the slope by 0.03 meV/K.", "A hole couples so strongly that it may well trap itself, which this theory leaves out.", "The valence edge's shift was taken 0.10 Å⁻¹ from it, at the nearest point that the sums' meshes hold, which makes it less sure.", "In VASP's runs for the vibrations, the gap between the wave vectors of the ground state's edges is 5.79 eV before any shift."]}, "run_times": {"this_property": ["Our DFT code, r²SCAN single point, 8 runs (10 atoms): from 6 s (98 k-points) to 10 s (432 k-points) on 4 vCPUs (AMD EPYC), summing to 68 s.", "Our DFT code, r²SCAN DFPT permittivity and Born charges with their ground state (10 atoms, 98 k-points, further k-points of its own for the field's response): 5 s on 16 vCPUs (AMD EPYC).", "The learned potential PET-OMAD, relaxation, and quasi-harmonic phonons in supercells (10-atom unit cell): 96 s on 4 vCPUs (AMD EPYC).", "Our DFT code, r²SCAN single point with band energies, 11 runs (10 atoms, 98 k-points): from 4 s (bands at 1 k-point) to 9 s (bands at 54 k-points) on 4 vCPUs (AMD EPYC), summing to 75 s.", "The learned potential PET-MAD, relaxation, and quasi-harmonic phonons in supercells (10-atom unit cell): 2.5 min on 4 vCPUs (AMD EPYC)."]}}